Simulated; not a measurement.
{"formula": "Zn2InAl", "space_group": "R-3m", "property": "optical response and colour of a metal", "method": {"name": "r²SCAN", "program": "dft", "known_error": "In our tests on 21 metals, its reflectance near 633 nm missed the measured one by 4 percentage points in the median, but by 19 to 28 in copper, TiN and AuAl₂, and in an earlier test by 38 in VN."}, "notes": ["The spectrum is that of independent particles, without local fields or spin–orbit coupling. The free electrons' damping isn't calculated, but taken as 0.1 eV. The transitions between bands are smeared by 0.1 eV, and their lifetimes, which would smooth peaks and dips, are left out.", "A reflectance is a flat surface's at normal incidence, and the colour is that of its mirror reflection in daylight. They and ε are means over polarisations. The film is free-standing and has that mean ε, and the sunlight is AM1.5G. The sphere is far smaller than the wavelength, and a value for a range is a mean over photon energy.", "The lowest plasmon is taken as the first energy at which ε₁ rises through zero with an ε₂ under 2, or under 5 if that zero is sharp. The strongest peak of energy loss can lie far higher. Over 8 eV ε₁ often grazes zero, so the plasmon can be many eV wide, and another zero could have counted. Its energy hasn't been tested against measurement."], "structure": {"cell": {"a": 3.159, "c": 25.038}, "sites": [["Zn", "6c", 0, 0, 0.2443], ["In", "3a", 0, 0, 0], ["Al", "3b", 0, 0, 0.5]], "relaxed_in": "r²SCAN", "starting_structure": "a calculated one from the Alexandria database"}, "values": {"unscreened_plasma_energy_of_free_electrons_eV": 9.41, "least_unscreened_plasma_energy_over_polarisations_eV": 6.83, "polarisation_of_plasmon_and_onset": "across c", "lowest_plasmon_eV": 12.43, "interband_onset_eV": null, "reflectance_percent": {"450 nm": 87, "550 nm": 84, "633 nm": 81, "650 nm": 80}, "permittivity_at_633_nm": {"ε1": -26, "ε2": 41}, "interband_ε2": {"0.5 eV": 135, "0.75 eV": 74, "1 eV": 33, "1.25 eV": 27, "1.5 eV": 29, "2 eV": 40, "3 eV": 9.0, "5 eV": 1.3}, "plasmonic_quality_−ε1/ε2_at_633_nm": 0.63, "colour_CIELAB": {"L*": 93, "a*": -1, "b*": -2, "C*": 3}, "sunlight_absorbed_by_an_opaque_piece_percent": 16, "daylight_through_a_10_nm_film_percent": 8, "width_of_hyperbolic_range_eV": 0.0, "absorption_of_a_small_sphere_in_water_um2_per_um3": {"400 to 700 nm": 3.8, "700 to 1350 nm": 1.9}, "mean_interband_ε2_from_800_to_2500_nm": 53}, "ground_state": {"method": "r²SCAN", "program": "dft", "energy_above_hull_meV_per_atom": 119, "magnetic_order": "none"}, "notes_on_the_results": {"notes": ["The free electrons' plasma energy is 9.41 eV (10.5 across c and 6.8 along c). The plasmon is given for light polarised across c, where the crystal conducts best. With the transitions between bands, the lowest plasmon lies at 12.43 eV, where that polarisation's ε₁ rises through zero and ε₂, with the free electrons' part, is 0.35.", "Up to 8 eV, the mean ε₂ of the transitions between bands has local peaks of 133 at 0.5 eV and 40 at 2.0 eV. For light polarised across c, the ε₂ of the transitions between bands is already over 1 at 0.3 eV, the lowest energy that is looked at, so no onset is given. A clear window, in which it stays under 1 just above the plasmon, is looked for only where the plasmon lies under 5 eV.", "At 633 nm, by axis, ε is −41 + 26i across c and 4.5 + 72i along c. Depending on the polarisation, it reflects 86% across c and 71% along c, a contrast of 15 points.", "Between 0.5 and 5 eV, a small sphere of it in water absorbs with its most prominent peak at 1.32 eV, where its cross-section for each volume is 2.8 μm² per μm³ and ε is −1.5 + 21i for the polarisation that absorbs most. By 5 eV that cross-section has risen further, to 41. The sphere's plasmon needs ε₁ near −3.5 and a small ε₂.", "From 1.34 eV to 1.98 eV, ε₁ is negative for one polarisation and positive for another. But to count as hyperbolic it has to be larger in size than ε₂ in both, and no such range is 0.05 eV wide. Within that stretch it comes nearest at 1.60 eV, where ε is −49 + 34i across c and 21 + 35i along c."]}, "run_times": {"this_property": ["r²SCAN single point with independent-particle optics (4 atoms, 784 k-points, 45 bands, k·p interpolation between the k-points): 70 s on 4 vCPUs (Intel Xeon)."]}}